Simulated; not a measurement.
{"formula": "Mn2Pt2O7", "space_group": "Fd-3m", "property": "band gap", "method": {"name": "HSE06, without phonons or spin–orbit coupling", "program": "dft", "known_error": "In our tests HSE06 and r²SCAN disagreed on which magnets are half-metals, as on Co₂MnSi and Co₂FeSi, and we have no test of one spin's gap against measurement."}, "notes": ["HSE06 exaggerates a metal's splitting of the spins, and can make a half-metal of one that really has no such gap, or no moments.", "The calculation keeps the crystal's symmetry, so it could miss a gap that needs orbitals or charges to order, or atoms to pair.", "The remaining notes are on the crystal's structure and ground state.", "r²SCAN+U can choose the wrong magnetic order, or give one to a crystal that really has none."], "caution": "The crystal's structure or ground state is in some doubt; see the notes after the results.", "structure": {"origin_choice": 2, "cell": {"a": 9.798}, "sites": [["Mn", "16c", 0, 0, 0], ["Pt", "16d", 0.5, 0.5, 0.5], ["O", "8a", 0.125, 0.125, 0.125], ["O", "48f", 0.4038, 0.125, 0.125]], "relaxed_in": "r²SCAN+U (U = 1.7 eV on Mn)", "starting_structure": "a calculated one from the Alexandria database"}, "values": {"band_gap_eV": 0.0, "gap_of_one_spin_eV": 3.7, "sizes_of_the_largest_moments_within_atomic_spheres_μB": {"Mn": 3.84, "O": 0.32}}, "ground_state": {"method": "r²SCAN+U", "program": "dft", "energy_above_hull_meV_per_atom": 58, "band_gap_eV": 0.0, "band_gap_with_spin_orbit_eV": 0.0, "magnetic_order": "ferromagnetic"}, "notes_on_the_results": {"notes": ["It is a half-metal in HSE06: the minority spin has a gap of 3.70 eV, with the Fermi level about 0.6 eV above the gap's lower edge.", "In r²SCAN+U it is a half-metal too.", "The remaining notes are on the crystal's structure and ground state.", "The Mn ions lie on a symmetry axis and, by a rough count from the net moment, may have their d level partly filled, and no run started from a Jahn–Teller distortion that alternates from ion to ion. So r²SCAN+U could have missed a gap that needs such a distortion, or an order of the orbitals or charges.", "The crystal comes out as a metal with its U, which suits insulators: a U favours moments, and an order of charges or orbitals that would open a gap can be missed."]}, "run_times": {"this_property": ["HSE06 single point with band energies, 2 runs (22 atoms, 4×4×4 k-mesh, bands at 3 k-points, spin-polarised): 72 to 79 s each on 16 vCPUs (AMD EPYC).", "PBEsol+U single point, 2 runs (22 atoms, 16 k-points, spin-polarised): 7 to 8 s each on 4 vCPUs (AMD EPYC).", "PBEsol+U search for the lowest filling of the orbitals (22 atoms, 16 k-points, spin-polarised, light settings): 7 s on 4 vCPUs (AMD EPYC).", "Together these used 42 vCPU-minutes."]}}